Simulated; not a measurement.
{"formula": "CuCrSnTe4", "space_group": "Imma", "property": "electric field gradients and quadrupole couplings", "method": {"name": "r²SCAN+rVV10", "program": "dft", "known_error": "In our tests on 74 crystals, none a known magnet or with a U, 83 quadrupole couplings lay typically 10% from the measured ones, but small ones can be far off, and in four salts with nearly degenerate d orbitals Fe's Mössbauer splittings were mostly 1.6 to 3 times too large."}, "notes": ["Spin–orbit coupling is left out, which can move the gradients at and beside Sn and Te. In our tests it moved some heavy elements' by next to nothing, and Bi's in Bi₂Se₃ by over half.", "The gradients are those of the magnetic state, whose order, uneven filling of the orbitals or slight distortion can give a site a gradient or an asymmetry that the structure's symmetry forbids.", "The remaining notes are on the crystal's structure and ground state.", "r²SCAN+rVV10 can give a metal moments that are too large, or that the real one lacks, and can choose the wrong order."], "caution": "Some of these results are doubtful; see the notes after them.", "values": {"sites": null}, "structure": {"cell": {"a": 8.113, "b": 8.165, "c": 11.554}, "sites": [["Cu", "4e", 0, 0.25, 0.6303], ["Cr", "4c", 0.25, 0.25, 0.25], ["Sn", "4a", 0, 0, 0], ["Te", "8h", 0, 0.0185, 0.2528], ["Te", "8i", 0.2419, 0.25, 0.4874]], "relaxed_in": "r²SCAN+rVV10", "starting_structure": "a calculated one, made by putting other elements into a structure from the Materials Project or the Crystallography Open Database and relaxing it with the learned potential PET-OMat"}, "ground_state": {"method": "r²SCAN+rVV10", "program": "dft", "energy_above_hull_meV_per_atom": 25, "magnetic_order": "antiferromagnetic"}, "notes_on_the_results": {"notes": ["The gradients are for atoms at rest. Vzz is the tensor's principal value of largest size, in 10²¹ V/m², and η its asymmetry. C_Q is the size of eQVzz/h, for ⁶³Cu, which has spin 3/2 and Q = −220 mb (Stone, IAEA, INDC(NDS)-0833, 2021). A site's number counts its element's sites in the structure's order. None is given as a value, since a gradient at Cu didn't settle.", "The gradient at Cu didn't settle, since its Vzz of about −0.28 changes by 0.08 on a coarser mesh of k-points.", "Vzz at other sites: Cr −0.62 (with η = 0.84, so of unsure sign), Sn −1.21 to +0.83 (with η = 0.93, so of unsure sign), Te1 +13.5 to +14.2, Te2 −10.6.", "At another element's site that isn't called unsure, a coarser mesh of k-points may change the gradient by up to a quarter, or by 0.04 × 10²¹ V/m² where it is small.", "The remaining notes are on the crystal's structure and ground state.", "Spin–orbit coupling takes the ground state's density of states at the Fermi level from 0.22 to 0.15 per eV per atom."]}, "run_times": {"this_property": ["r²SCAN+rVV10 single point with electric field gradients, 2 runs (28 atoms, spin-polarised): 63 s (72 k-points) and 2.1 min (160 k-points) on 16 vCPUs (AMD EPYC)."]}}